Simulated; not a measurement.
{"material": "amorphous In₉₃Zn₇ oxide", "family": "amorphous oxide semiconductors", "design": {"base": "In", "second": "Zn", "second_percent": 7, "third": null, "third_percent": 0, "fourth": null, "fourth_percent": 0}, "nominal_atomic_percent": {"In": 37.73, "O": 59.43, "Zn": 2.84}, "method": "One cell of this glass, which learned potentials quenched from the melt and DFT then relaxed. One cell's values scatter about the glass's. Springs kept the hot anions from pairing. So fast a quench leaves more disorder than a real glass has, and the composition may really crystallise or unmix. VASP then calculated the cells in r²SCAN+rVV10 at one k-point, without spin. A cell counts as relaxed if no force is over 0.15 eV/Å. A learned potential proposes how the ions follow a strain or a field, and directions in which it slides are pinned. That can leave one cell's modulus a fifth too high. The moduli are Voigt's averages, an upper bound. Neighbours are counted within 1.32 times the cation's usual distance to its three nearest anions, and their means are over the cations. The mean bond length averages each kind of bond's median. The formation energy is from the elements' crystals and molecules, whose runs had their own cutoff and k-meshes, with no correction. The electrons' responses are plain r²SCAN's. ε∞ is from our DFT code, by perturbation theory on a 3×3×3 mesh, with the cells as VASP had relaxed them. The ions' part of κ is VASP's, with Born charges from a finite field at one k-point. The spectrum is VASP's, of independent electrons on a 3×3×3 mesh, with the empty bands raised by HSE06's shift. Tauc's line is fitted where α is 30,000 to 200,000 per cm, and no gap is given where it ends well below the cells' lowest transitions. The index is at 633 nm, from our DFT code's ε∞, with that spectrum's dispersion.", "check_against_measurements": {"summary": "Against measurements on dense films and bulk glasses of oxides and oxynitrides, this method's mean error, and its root-mean-square error in a change, were: density 1% low and 5% (45 cases); Young's modulus 18% low and 21% (29 cases); index 1% high and 3% (34 cases); dielectric constant κ 3% low and 37% (76 cases); Tauc gap 13% low and 23% (31 cases, and 1 with no value). Over amorphous materials of all sorts, they were 1% high and 2% for 50 bond lengths, and 1% high and 13% for 53 coordination numbers. No formation energy or thermal conductivity was compared. Those cases had ε∞ from VASP's finite field at one k-point, so the index and κ with our DFT code's ε∞ haven't been compared with measurements.", "properties": {"density": {"bar": "met", "least_change_taken_as_resolved": "12%"}, "Young's modulus": {"bar": "missed, with an error in a change of 21% (23% among films), against a bar of 11% and 64% for predicting no change", "least_change_taken_as_resolved": "26%"}, "refractive index": {"bar": "missed, with an error in a change of 4.1% among films, against a bar of 3.5% and 19% for predicting no change", "least_change_taken_as_resolved": "7%"}, "dielectric constant κ": {"bar": "missed, with an error in a change of 37% (45% among films), against a bar of 15% and 90% for predicting no change", "least_change_taken_as_resolved": "57%"}, "mean bond length": {"bar": "missed, with an error in a change of 2.7% among films, against a bar of 2% and 22% for predicting no change", "least_change_taken_as_resolved": "4%"}, "mean coordination number": {"bar": "missed, with an error in a change of 13% (15% among films), against a bar of 10% and 69% for predicting no change", "least_change_taken_as_resolved": "17%"}}}, "atoms_in_the_cell": {"In": 38, "O": 60, "Zn": 3}, "density_g_per_cm3": 6.825, "youngs_modulus_gpa": 111.372, "mean_coordination": 5.463, "mean_bond_length_angstrom": 2.156, "formation_energy_ev_per_atom": -1.754, "static_dielectric_constant": 16.459, "refractive_index": 2.243, "bulk_modulus_gpa": 114.856, "shear_modulus_gpa": 41.607, "electronic_dielectric_constant": 4.605, "hse06_gap_between_levels_at_gamma_ev": 1.886, "failures": [], "structure_from_the_learned_potential": {"cubic_cell_side_angstrom": 11.042, "positions_angstrom": {"In": [[0.97, 2.293, 10.816], [2.226, 6.07, 3.562], [7.031, 5.158, 1.121], [5.619, 6.545, 3.913], [10.124, 6.425, 4.101], [8.254, 9.239, 4.308], [7.039, 0.477, 9.0], [6.24, 3.985, 8.962], [0.714, 0.947, 7.565], [8.219, 3.99, 3.9], [9.637, 10.924, 10.765], [3.357, 0.442, 1.306], [9.643, 5.492, 10.171], [4.489, 3.227, 3.151], [3.718, 3.849, 10.887], [6.064, 0.563, 4.087], [2.994, 0.638, 5.437], [2.516, 3.964, 7.237], [6.533, 2.022, 0.721], [1.304, 8.558, 0.549], [5.703, 9.454, 6.472], [9.195, 7.641, 1.389], [10.372, 8.8, 8.361], [9.215, 2.682, 8.772], [4.891, 6.59, 8.107], [4.085, 7.009, 0.524], [9.087, 1.153, 5.382], [0.064, 9.24, 5.156], [3.161, 9.105, 3.42], [7.532, 8.232, 9.678], [5.991, 3.246, 6.104], [2.414, 7.652, 6.375], [10.709, 5.692, 7.082], [7.853, 6.765, 6.622], [3.961, 9.556, 9.351], [6.275, 9.596, 1.16], [3.868, 1.482, 8.746], [1.0, 3.201, 4.395]], "O": [[2.472, 7.559, 2.087], [1.022, 4.743, 5.911], [7.883, 3.21, 1.871], [4.596, 10.262, 4.845], [4.009, 8.473, 7.487], [10.872, 1.298, 9.425], [10.967, 9.404, 10.291], [3.141, 0.177, 10.28], [8.398, 5.853, 2.771], [5.22, 2.526, 10.094], [8.306, 9.293, 0.489], [2.621, 2.392, 1.029], [0.397, 5.103, 3.067], [8.517, 9.976, 8.921], [6.697, 7.845, 5.084], [8.029, 6.64, 0.002], [0.927, 7.293, 4.779], [5.55, 8.441, 10.458], [5.134, 1.396, 2.297], [9.079, 5.297, 5.599], [7.17, 10.284, 2.904], [6.116, 0.159, 10.92], [9.868, 8.311, 3.152], [3.268, 5.865, 7.124], [10.657, 1.091, 1.19], [10.449, 4.38, 8.64], [2.823, 8.067, 10.276], [3.754, 7.267, 4.517], [5.334, 3.948, 1.33], [2.093, 9.646, 5.155], [6.429, 5.207, 7.196], [1.682, 10.161, 1.953], [2.705, 0.199, 7.552], [4.676, 1.987, 4.956], [10.884, 6.804, 0.433], [10.842, 10.235, 6.973], [4.97, 5.523, 9.916], [7.389, 10.671, 5.683], [4.341, 9.691, 1.84], [6.561, 7.942, 7.821], [10.708, 3.883, 0.397], [7.23, 2.367, 7.869], [6.041, 4.529, 4.258], [0.713, 7.417, 7.605], [4.505, 3.19, 7.57], [1.838, 1.315, 3.726], [8.327, 1.501, 10.363], [9.38, 8.044, 5.729], [10.037, 10.779, 4.183], [10.012, 2.021, 6.933], [2.916, 4.186, 3.948], [10.003, 2.738, 3.821], [7.401, 2.258, 4.81], [1.782, 2.253, 6.24], [2.726, 5.356, 0.778], [2.37, 3.09, 9.271], [9.13, 6.989, 8.495], [5.732, 6.831, 1.864], [5.325, 10.836, 8.119], [7.914, 4.188, 10.166]], "Zn": [[9.765, 2.737, 1.744], [0.4, 0.345, 2.831], [0.858, 5.237, 1.15]]}}, "structure_relaxed_by_dft": {"cubic_cell_side_angstrom": 11.033, "positions_angstrom": {"In": [[0.981, 2.285, 10.821], [2.228, 6.064, 3.542], [7.009, 5.156, 1.112], [5.615, 6.533, 3.913], [10.13, 6.406, 4.105], [8.251, 9.233, 4.309], [7.027, 0.473, 8.986], [6.239, 3.968, 8.937], [0.704, 0.957, 7.568], [8.204, 3.982, 3.892], [9.634, 10.915, 10.754], [3.353, 0.431, 1.305], [9.657, 5.486, 10.16], [4.446, 3.199, 3.135], [3.73, 3.855, 10.885], [6.062, 0.561, 4.079], [2.99, 0.632, 5.441], [2.496, 3.968, 7.249], [6.536, 1.996, 0.721], [1.283, 8.562, 0.552], [5.693, 9.445, 6.461], [9.168, 7.606, 1.414], [10.35, 8.814, 8.327], [9.21, 2.699, 8.779], [4.894, 6.598, 8.128], [4.078, 7.023, 0.529], [9.08, 1.151, 5.394], [0.068, 9.236, 5.147], [3.161, 9.098, 3.423], [7.532, 8.215, 9.669], [5.976, 3.236, 6.087], [2.422, 7.631, 6.363], [10.702, 5.712, 7.09], [7.84, 6.753, 6.61], [3.929, 9.554, 9.326], [6.27, 9.557, 1.154], [3.863, 1.482, 8.736], [0.99, 3.204, 4.407]], "O": [[2.464, 7.56, 2.085], [1.015, 4.756, 5.91], [7.877, 3.215, 1.859], [4.592, 10.245, 4.823], [4.008, 8.469, 7.472], [10.858, 1.31, 9.425], [10.988, 9.426, 10.246], [3.117, 0.186, 10.276], [8.383, 5.862, 2.771], [5.228, 2.515, 10.089], [8.313, 9.265, 0.491], [2.64, 2.4, 1.049], [0.393, 5.083, 3.064], [8.512, 9.964, 8.91], [6.693, 7.844, 5.072], [8.02, 6.612, 11.028], [0.937, 7.289, 4.766], [5.535, 8.416, 10.426], [5.13, 1.378, 2.288], [9.064, 5.284, 5.589], [7.17, 10.269, 2.891], [6.103, 0.132, 10.907], [9.869, 8.299, 3.165], [3.256, 5.865, 7.171], [10.656, 1.092, 1.183], [10.492, 4.378, 8.634], [2.805, 8.067, 10.269], [3.754, 7.254, 4.522], [5.327, 3.945, 1.34], [2.094, 9.643, 5.158], [6.41, 5.208, 7.175], [1.679, 10.156, 1.956], [2.689, 0.182, 7.56], [4.663, 1.978, 4.95], [10.873, 6.814, 0.441], [10.793, 10.264, 6.94], [4.992, 5.514, 9.932], [7.381, 10.66, 5.68], [4.333, 9.656, 1.821], [6.567, 7.937, 7.811], [10.706, 3.881, 0.391], [7.224, 2.356, 7.841], [6.031, 4.514, 4.242], [0.718, 7.449, 7.585], [4.492, 3.184, 7.558], [1.855, 1.326, 3.719], [8.312, 1.491, 10.364], [9.373, 8.042, 5.755], [10.021, 10.774, 4.173], [10.0, 2.043, 6.934], [2.909, 4.187, 3.963], [9.994, 2.732, 3.825], [7.393, 2.245, 4.796], [1.778, 2.255, 6.244], [2.739, 5.355, 0.805], [2.372, 3.092, 9.282], [9.138, 6.971, 8.482], [5.734, 6.847, 1.863], [5.307, 10.834, 8.099], [7.946, 4.173, 10.1]], "Zn": [[9.768, 2.74, 1.754], [0.399, 0.357, 2.837], [0.863, 5.239, 1.143]]}}, "run_times": ["melt and quench on the learned potential PET-MAD-S 1.6, 4 runs (99 to 101 atoms): 9,926 to 15,269 s each on 4 vCPUs (AMD EPYC).", "melt and quench on the learned potential PET-MAD-S 1.6 (101 atoms): 4,643 s on 16 vCPUs (AMD EPYC).", "r²SCAN response to a field in our DFT code, 4 runs (101 atoms): 33 to 49 s each on one H100."]}